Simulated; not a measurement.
{"formula": "In2O3", "crystal": "In2O3", "space_group": "Ia-3", "property": "how much a point defect lowers the lattice thermal conductivity", "of": {"defect": "B between the atoms", "charge": 3, "unpaired_electrons": 0, "masses_amu": {"B": 10.8}, "1e20_per_cm3_as_percent_of_the_atoms": 0.13}, "series": ["Defects between the atoms in In2O3, at a charge of +3, as scatterers of heat", "B between the atoms in In2O3, at each charge, as a scatterer of heat", "B between the atoms in different crystals, at a charge of +3, as a scatterer of heat"], "method": {"programs": "VASP 6.6.1 for the forces, phono3py 4.13 for three-phonon scattering and the Boltzmann equation, FourPhonon 1.3 for four-phonon scattering, and our own scripts for the sum over the three lowest branches, isotope scattering (by Tamura's formula), relaxations, force constants and T-matrix", "steps": ["The defect's spin and starting structure were taken from a separate search of ours in VASP, among several structures. By that search's energies in r²SCAN, set against HSE06's band edges, this is its stable charge for Fermi levels from 0 to 2.38 eV above the valence-band top, in a gap of 2.61 eV.", "It was relaxed in r²SCAN in supercells of 80 and 160 sites, and from r²SCAN's structure in HSE06 and in PBEsol in 80, each at that method's own lattice constants, in a uniform background charge. Its distances and stretching constants are given for the large supercell in r²SCAN, and for the small one in the other two.", "In each of those, force constants were calculated for the guest and its first neighbours, and for any far-moved or spin-bearing atoms and their neighbours, by moves of ±0.02 Å, with symmetry used for equivalent atoms. In r²SCAN's small supercell that was done for the nearest 15 atoms, out to about the second neighbours, and every method takes the outer ones' part from there. HSE06 and PBEsol take the change from the small supercell to the large one from r²SCAN. Further out, to about 9 Å, the change in the force constants comes from the defect's strain and the pure crystal's third-order constants.", "Each phonon's rate of scattering is the T-matrix's, which holds to all orders for one defect in an endless crystal (after Mingo and others, 2010). It's averaged over the defect's orientations, multiplied by the concentration, and added to the phonon's other rates. A rate that is given for a frequency is a weighted mean over the phonons within about 12% of it, each scaled to it as the fourth power (or within about 20% and as the square, for the pure crystal's). So near a sharp resonance it can be far from the rate at that very frequency. Mass and bonds interfere, so their separate parts don't add up to the whole. A resonance here is a frequency at which one scattering channel's phase shift rises through an odd multiple of π/2, where that channel scatters as strongly as it can. It may be sharp or very broad, and is counted only if the shift goes on by at least 0.1π before it falls back. The shifts are found with the crystal's spectrum smoothed over about 0.2% of its highest frequency, so a resonance that needs a sharper feature of that spectrum, such as a flat band's edge, isn't counted. In 200 tests on coarser grids of frequencies and wavevectors, 96% gave the same result within 3%. In the others the lowest resonance moved by up to 60%, or was found on only one grid.", "The pure crystal was relaxed in each method, at 0 K and with no thermal expansion. HSE06's was relaxed in r²SCAN with the hybrid's change in the forces and stress added, as found in a supercell of 80 atoms.", "Its harmonic force constants come from moving each atom by ±0.02 Å, in r²SCAN in a supercell of 160 atoms. HSE06's and PBEsol's are those, plus the method's own difference from r²SCAN in 80 atoms. Each supercell has one k-point, away from Γ, and a cutoff of 420 eV. The dipoles' long-range part has VASP's Born charges in PBEsol, and the electronic permittivity in r²SCAN from our DFT code. It's multiplied by 1.06 in HSE06 and 0.88 in PBEsol, as fitted to their distant force constants.", "Its third- and fourth-order constants were fitted to the forces in small, randomly shaken supercells, in r²SCAN and in PBEsol. HSE06 has no fit of its own. It takes r²SCAN's, with the third order multiplied by 1.03, the ratio of the two methods' cubic forces in one shaken supercell.", "The conductivity is the lattice's alone, with three-phonon, four-phonon and natural isotope scattering, and is a mean over directions unless one is named. Relaxation times were summed over a mesh of 343 wavevectors, except in the three lowest branches, which our own script summed over 6,000 distinct ones that crowd towards Γ. There the three- and four-phonon rates are interpolated, with the three-phonon ones near Γ calculated on meshes two and four times as fine. For longer waves than were calculated, both are taken to fall as the square of the frequency. What the full solution of the Boltzmann equation adds to the relaxation times' result was taken from a mesh of 125 wavevectors, and the tunnelling between branches was added."], "known_error": "This method missed our pass mark against measurements at 300 K. For 11 impurities that give few free carriers, r²SCAN's added thermal resistivity is typically off by a factor of 1.6, either way, where the mark was 1.5. The worst three are off by 2.5 to 3, and the conductivity itself typically by 22%. Of 21 pairs of their samples that differ clearly, 15 are in the right order. A twelfth impurity gave no result. No oxide or interstitial is in that check. It's much worse for dopants that give free carriers. For five in Si, 3C-SiC and GaN, the measured added resistivity is typically four times r²SCAN's, and can be far more, probably because the carriers' own scattering is left out. So these values aren't those of a crystal with that many free carriers. The change in the force constants is cut off beyond the nearest atoms, in every method alike. Against r²SCAN's own forces for a frozen sound wave, on ten dopants, that put the bonds' part of the scattering off by about 10% in the middle of the acoustic band, and by a typical factor of 1.5 (2.7 at worst) at the lowest frequencies tested, either way. Against published calculations of 12 defects, r²SCAN's added resistivity is within 40% for nine. For three shallow dopants it's about two to four times smaller than theirs, which we haven't explained."}, "results": {"r²SCAN": {"mean_conductivity_at_300_K_without_free_carriers_W_per_m_K": {"pure": 12.9, "1e17 per cm³": 12.9, "1e18 per cm³": 12.8, "1e19 per cm³": 12.2, "1e20 per cm³": 9.26, "1e21 per cm³": 4.62}, "defects_per_cm3_that_lower_it_by": {"a tenth": 2.3e+19, "half": 3.8e+20}, "with_1e20_defects_per_cm3": {"fall_at_300_K_percent": 28, "added_thermal_resistivity_at_300_K_m_K_per_kW": 30, "conductivity_at_300_K_with_part_of_the_scattering_W_per_m_K": {"the change of the bonds alone, as if the guest had no mass": 9.29}, "other_conductivities_W_per_m_K": {"at 200 K": {"pure": 22.4, "with_defects": 13.5}, "at 400 K": {"pure": 9.29, "with_defects": 7.28}, "at 600 K": {"pure": 6.12, "with_defects": 5.23}, "with boundaries that limit free paths to 20 nm, at 300 K": {"pure": 3.85, "with_defects": 3.09}, "with boundaries that limit free paths to 100 nm, at 300 K": {"pure": 6.41, "with_defects": 4.62}, "with boundaries that limit free paths to 1000 nm, at 300 K": {"pure": 10.1, "with_defects": 7.01}}, "below_which_half_of_the_heat_is_carried_by_relaxation_times_at_300_K": {"frequency_THz": {"pure": 1.6}, "free_path_nm": {"pure": 140}}, "mean_scattering_rates_of_phonons_at_300_K_per_ns": {"0.5 THz": {"by_the_defects": 0.18, "by_their_bonds_alone": 0.18, "in_the_pure_crystal": 4.0}, "1 THz": {"by_the_defects": 3.0, "by_their_bonds_alone": 3.0, "in_the_pure_crystal": 14}, "1.5 THz": {"by_the_defects": 18, "by_their_bonds_alone": 18, "in_the_pure_crystal": 30}, "2 THz": {"by_the_defects": 64, "by_their_bonds_alone": 63, "in_the_pure_crystal": 52}, "3 THz": {"by_the_defects": 150, "by_their_bonds_alone": 150, "in_the_pure_crystal": 110}, "4 THz": {"by_the_defects": 130, "by_their_bonds_alone": 130, "in_the_pure_crystal": 190}}}, "lowest_resonance": {"frequency_THz": 2.8}, "the_guest's_neighbours": [{"to": "2 O", "distance_Å": 1.47, "stretching_constant_eV_per_Å2": 11.1}, {"to": "2 O", "distance_Å": 1.51, "stretching_constant_eV_per_Å2": 7.0}, {"to": "1 In", "distance_Å": 2.66, "stretching_constant_eV_per_Å2": 5.3}, {"to": "1 In", "distance_Å": 2.71, "stretching_constant_eV_per_Å2": 4.8}], "principal_stiffnesses_against_moving_that_atom_alone_eV_per_Å2": {"B": [23.5, 29.6, 32.3]}}, "HSE06": {"mean_conductivity_at_300_K_without_free_carriers_W_per_m_K": {"pure": 12.3, "1e17 per cm³": 12.3, "1e18 per cm³": 12.2, "1e19 per cm³": 11.7, "1e20 per cm³": 8.94, "1e21 per cm³": 4.49}, "defects_per_cm3_that_lower_it_by": {"a tenth": 2.4e+19, "half": 4e+20}, "with_1e20_defects_per_cm3": {"fall_at_300_K_percent": 27, "added_thermal_resistivity_at_300_K_m_K_per_kW": 31, "conductivity_at_300_K_with_part_of_the_scattering_W_per_m_K": {"the change of the bonds alone, as if the guest had no mass": 8.96}, "other_conductivities_W_per_m_K": {"at 200 K": {"pure": 21.1, "with_defects": 13.0}, "at 400 K": {"pure": 8.93, "with_defects": 7.05}, "at 600 K": {"pure": 5.99, "with_defects": 5.14}, "with boundaries that limit free paths to 20 nm, at 300 K": {"pure": 3.85, "with_defects": 3.1}, "with boundaries that limit free paths to 100 nm, at 300 K": {"pure": 6.29, "with_defects": 4.58}, "with boundaries that limit free paths to 1000 nm, at 300 K": {"pure": 9.77, "with_defects": 6.85}}, "below_which_half_of_the_heat_is_carried_by_relaxation_times_at_300_K": {"frequency_THz": {"pure": 1.6}, "free_path_nm": {"pure": 130}}, "mean_scattering_rates_of_phonons_at_300_K_per_ns": {"0.5 THz": {"by_the_defects": 0.18, "by_their_bonds_alone": 0.18, "in_the_pure_crystal": 4.2}, "1 THz": {"by_the_defects": 3.2, "by_their_bonds_alone": 3.2, "in_the_pure_crystal": 14}, "1.5 THz": {"by_the_defects": 19, "by_their_bonds_alone": 19, "in_the_pure_crystal": 32}, "2 THz": {"by_the_defects": 64, "by_their_bonds_alone": 63, "in_the_pure_crystal": 55}, "3 THz": {"by_the_defects": 150, "by_their_bonds_alone": 150, "in_the_pure_crystal": 120}, "4 THz": {"by_the_defects": 130, "by_their_bonds_alone": 130, "in_the_pure_crystal": 210}}}, "lowest_resonance": {"frequency_THz": 2.8}, "the_guest's_neighbours": [{"to": "2 O", "distance_Å": 1.47, "stretching_constant_eV_per_Å2": 11.8}, {"to": "2 O", "distance_Å": 1.5, "stretching_constant_eV_per_Å2": 7.9}, {"to": "1 In", "distance_Å": 2.64, "stretching_constant_eV_per_Å2": 5.5}, {"to": "1 In", "distance_Å": 2.7, "stretching_constant_eV_per_Å2": 4.9}], "principal_stiffnesses_against_moving_that_atom_alone_eV_per_Å2": {"B": [25.6, 31.7, 34.3]}}, "PBEsol": {"mean_conductivity_at_300_K_without_free_carriers_W_per_m_K": {"pure": 12.2, "1e17 per cm³": 12.2, "1e18 per cm³": 12.1, "1e19 per cm³": 11.6, "1e20 per cm³": 8.62, "1e21 per cm³": 4.25}, "defects_per_cm3_that_lower_it_by": {"a tenth": 2.1e+19, "half": 3.5e+20}, "with_1e20_defects_per_cm3": {"fall_at_300_K_percent": 29, "added_thermal_resistivity_at_300_K_m_K_per_kW": 34, "conductivity_at_300_K_with_part_of_the_scattering_W_per_m_K": {"the change of the bonds alone, as if the guest had no mass": 8.65}, "other_conductivities_W_per_m_K": {"at 200 K": {"pure": 21.1, "with_defects": 12.4}, "at 400 K": {"pure": 8.81, "with_defects": 6.8}, "at 600 K": {"pure": 5.85, "with_defects": 4.94}, "with boundaries that limit free paths to 20 nm, at 300 K": {"pure": 3.67, "with_defects": 2.92}, "with boundaries that limit free paths to 100 nm, at 300 K": {"pure": 6.1, "with_defects": 4.34}, "with boundaries that limit free paths to 1000 nm, at 300 K": {"pure": 9.62, "with_defects": 6.53}}, "below_which_half_of_the_heat_is_carried_by_relaxation_times_at_300_K": {"frequency_THz": {"pure": 1.5}, "free_path_nm": {"pure": 130}}, "mean_scattering_rates_of_phonons_at_300_K_per_ns": {"0.5 THz": {"by_the_defects": 0.23, "by_their_bonds_alone": 0.23, "in_the_pure_crystal": 4.2}, "1 THz": {"by_the_defects": 4.0, "by_their_bonds_alone": 4.0, "in_the_pure_crystal": 14}, "1.5 THz": {"by_the_defects": 24, "by_their_bonds_alone": 24, "in_the_pure_crystal": 31}, "2 THz": {"by_the_defects": 82, "by_their_bonds_alone": 80, "in_the_pure_crystal": 56}, "3 THz": {"by_the_defects": 140, "by_their_bonds_alone": 140, "in_the_pure_crystal": 120}, "4 THz": {"by_the_defects": 130, "by_their_bonds_alone": 130, "in_the_pure_crystal": 190}}}, "lowest_resonance": {"frequency_THz": 2.6}, "the_guest's_neighbours": [{"to": "2 O", "distance_Å": 1.48, "stretching_constant_eV_per_Å2": 11.1}, {"to": "2 O", "distance_Å": 1.51, "stretching_constant_eV_per_Å2": 7.5}, {"to": "1 In", "distance_Å": 2.65, "stretching_constant_eV_per_Å2": 5.1}, {"to": "1 In", "distance_Å": 2.71, "stretching_constant_eV_per_Å2": 4.6}], "principal_stiffnesses_against_moving_that_atom_alone_eV_per_Å2": {"B": [23.4, 28.9, 31.4]}}}, "agreement": "At 300 K, 1e20 of these defects per cm³ lower the mean conductivity by 28% in r²SCAN, 27% in HSE06 and 29% in PBEsol. So the methods agree closely on the added resistivity, whose largest value is 1.12 times the smallest. The lowest resonance is at 2.8 THz in r²SCAN, 2.8 THz in HSE06 and 2.6 THz in PBEsol.", "structure": {"host": {"cell_in_Å": {"r²SCAN": {"a": 10.176}, "HSE06": {"a": 10.151}, "PBEsol": {"a": 10.17}}, "sites_in_r²SCAN": [["In", "8a", 0.0, 0.0, 0.0], ["In", "24d", 0.2838, 0.0, 0.25], ["O", "48e", 0.0954, 0.1402, 0.6321]], "starting_structure": "a measured one from the Crystallography Open Database"}, "the_guest's_place_in_r²SCAN_as_fractions_of_the_cell": [0.045, 0.0, 0.25], "nearby_atoms_in_r²SCAN_in_Å_from_the_guest_with_x_along_a_and_y_in_the_plane_of_a_and_b": [["B", 0.0, 0.0, 0.0], ["O", 0.82, -0.82, -0.91], ["O", 0.82, 0.82, 0.91], ["O", -0.86, 0.93, -0.83], ["O", -0.86, -0.93, 0.83], ["In", 2.66, 0.0, 0.0], ["In", -2.71, 0.0, 0.0], ["In", -0.53, 0.1, 2.7], ["In", -0.5, -2.69, -0.4], ["In", -0.53, -0.1, -2.7], ["In", -0.5, 2.69, 0.4], ["O", -1.9, 1.41, 1.59], ["O", -1.9, -1.41, -1.59]]}, "notes": {"on all the methods": ["These values are for this defect alone, spread at random, with no clusters or precipitates. The higher concentrations may be far more than the crystal can dissolve.", "A charged defect comes with free carriers or with other defects that balance its charge, and their own scattering is left out, as is any heat that carriers conduct. For a shallow dopant, the free carriers can scatter more than the dopant does.", "The charge's pull on the ions is included only within the supercell. In 16 tests in r²SCAN, carrying it on to 11 Å by Coulomb's law typically raised the added resistivity by about 10% (from −4 to +21%), so it's probably a little low here, unless other charges screen that pull. The rates at the lowest frequencies typically rose by half, and at most nearly threefold, while some others fell. In 56 more tests it moved the lowest resonance by over 10% in about a tenth, and at most by a factor of two.", "Spin–orbit coupling is left out.", "In r²SCAN, the added resistivity at 1e20 per cm³ changes by 3.3% without the finest mesh of wavevectors, by relaxation times, and by 1.1% if the second neighbours' own force constants come from the strain alone.", "The pure crystal's own force constants and scattering rates were calculated once beforehand, in 3,267 core-hours, which the runs below leave out.", "VASP prints its BRMIX warning once in a charged cell's first, rough run, since that starts from neutral atoms' density. That one is harmless."]}, "run_times": ["r²SCAN relaxation in VASP (81 atoms): 1,348 s on 16 vCPUs (Intel Xeon).", "r²SCAN force constants in VASP, 3 runs (81 atoms): 1,559 to 3,161 s each on 16 vCPUs (Intel Xeon).", "the change in the force constants, and the supercell's stability, 4 runs: 2 to 3 s each on 4 vCPUs (AMD EPYC, Intel Xeon).", "r²SCAN relaxation in VASP, 2 runs (161 atoms): 440 to 2,647 s each on 32 vCPUs (AMD EPYC).", "r²SCAN force constants in VASP, 8 runs (161 atoms): 2,313 to 5,146 s each on 32 vCPUs (AMD EPYC, Intel Xeon).", "the T-matrix, and the Boltzmann equation in phono3py, 3 runs: 281 to 321 s each on 16 vCPUs (AMD EPYC).", "the scattering's phase shifts, for any resonances, 3 runs: 101 to 131 s each on 16 vCPUs (AMD EPYC, Intel Xeon).", "HSE06 relaxation in VASP (81 atoms): 1,098 s on 32 vCPUs (AMD EPYC).", "HSE06 force constants in VASP, 8 runs (81 atoms): 1,394 to 2,392 s each on 32 vCPUs (AMD EPYC, Intel Xeon).", "PBEsol relaxation in VASP (81 atoms): 215 s on 16 vCPUs (AMD EPYC).", "PBEsol force constants in VASP, 2 runs (81 atoms): 392 to 1,993 s each on 16 vCPUs (AMD EPYC)."]}